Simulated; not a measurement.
{"formula": "SrLa2SnO", "space_group": "P4/mmm", "property": "Bader charges", "method": {"name": "r²SCAN+rVV10, with Bader's analysis of the density", "program": "our DFT code", "known_error": "In our tests on over 100 crystals, our DFT code's and VASP's mean charges of an element differed by 0.01 e in the median, and by about 0.3 e at most, in perchlorates, where our DFT code's match a calculation with all the electrons."}, "notes": ["A Bader charge is not an oxidation state: in a salt it's usually smaller, and in an alloy it also counts how the atoms share the space.", "Our own script averages the atoms' charges, and gives any maximum of the density on a bond between two like atoms of a non-metal or metalloid to those atoms.", "Electrons between the atoms, as in an electride, count as an atom's unless the density has a maximum there.", "The values leave out spin–orbit coupling."], "structure": {"cell": {"a": 5.035, "c": 5.105}, "sites": [["Sr", "1a", 0, 0, 0], ["La", "2e", 0, 0.5, 0.5], ["Sn", "1c", 0.5, 0.5, 0], ["O", "1b", 0, 0, 0.5]], "relaxed_in": "r²SCAN+rVV10", "starting_structure": "a calculated one from the Alexandria database"}, "values": {"mean_charges_e": {"Sr": 1.22, "La": 1.18, "Sn": -2.08, "O": -1.49}, "mean_basin_volumes_Å3": {"Sr": 19.3, "La": 25.5, "Sn": 45.9, "O": 13.3}}, "ground_state": {"method": "r²SCAN+rVV10", "program": "our DFT code", "energy_above_hull_meV_per_atom": 65, "magnetic_order": "none"}, "run_times": {"this_property": ["Our DFT code, r²SCAN+rVV10 single point with Bader charges (5 atoms, 686 k-points): 17 s on 4 vCPUs (AMD EPYC)."]}}